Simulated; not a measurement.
{"formula": "VNi4Ru", "space_group": "Cmcm", "property": "optical response and colour of a metal", "method": {"name": "r²SCAN", "program": "dft", "known_error": "In our tests on 21 metals, its reflectance near 633 nm missed the measured one by 4 percentage points in the median, but by 19 to 28 in copper, TiN and AuAl₂, and in an earlier test by 38 in VN."}, "notes": ["The spectrum is that of independent particles, without local fields or spin–orbit coupling. The free electrons' damping isn't calculated, but taken as 0.1 eV. The transitions between bands are smeared by 0.1 eV, and their lifetimes, which would smooth peaks and dips, are left out.", "A reflectance is a flat surface's at normal incidence, and the colour is that of its mirror reflection in daylight. They and ε are means over polarisations. The film is free-standing and has that mean ε, and the sunlight is AM1.5G. The sphere is far smaller than the wavelength, and a value for a range is a mean over photon energy.", "The lowest plasmon is taken as the first energy at which ε₁ rises through zero with an ε₂ under 2, or under 5 if that zero is sharp. The strongest peak of energy loss can lie far higher. Over 8 eV ε₁ often grazes zero, so the plasmon can be many eV wide, and another zero could have counted. Its energy hasn't been tested against measurement."], "values": {"unscreened_plasma_energy_of_free_electrons_eV": 3.67, "least_unscreened_plasma_energy_over_polarisations_eV": 3.45, "polarisation_of_plasmon_and_onset": "none, as they are those of the mean ε", "lowest_plasmon_eV": 11.19, "interband_onset_eV": null, "reflectance_percent": {"450 nm": 68, "550 nm": 71, "633 nm": 70, "650 nm": 70}, "permittivity_at_633_nm": {"ε1": -10, "ε2": 44}, "interband_ε2": {"0.5 eV": 87, "0.75 eV": 86, "1 eV": 73, "1.25 eV": 67, "1.5 eV": 58, "2 eV": 43, "3 eV": 21, "5 eV": 6.6}, "plasmonic_quality_−ε1/ε2_at_633_nm": 0.24, "colour_CIELAB": {"L*": 87, "a*": -1, "b*": 2, "C*": 2}, "sunlight_absorbed_by_an_opaque_piece_percent": 30, "daylight_through_a_10_nm_film_percent": 9, "width_of_hyperbolic_range_eV": 0.0, "absorption_of_a_small_sphere_in_water_um2_per_um3": {"400 to 700 nm": 8.0, "700 to 1350 nm": 2.3}, "mean_interband_ε2_from_800_to_2500_nm": 74}, "structure": {"cell": {"a": 4.856, "b": 13.905, "c": 4.008}, "sites": [["V", "4c", 0, 0.1238, 0.25], ["Ni", "8g", 0.2485, 0.4586, 0.25], ["Ni", "8g", 0.2501, 0.7921, 0.25], ["Ru", "4c", 0, 0.6259, 0.25]], "relaxed_in": "r²SCAN", "starting_structure": "a calculated one from the Alexandria database"}, "ground_state": {"method": "r²SCAN", "program": "dft", "energy_above_hull_meV_per_atom": 63, "magnetic_order": "none"}, "notes_on_the_results": {"notes": ["The free electrons' plasma energy is 3.67 eV (3.8 along a, 3.4 along b and 3.7 along c). The mean ε₁ first rises through zero at 0.41 eV, but with an ε₂ of 107 that is too damped to count as a plasmon. The lowest zero that is sharp, or has little loss, is the plasmon at 11.19 eV.", "The mean ε₂ of the transitions between bands is already over 1 at 0.3 eV, the lowest energy that is looked at, so no onset is given. A clear window, in which it stays under 1 just above the plasmon, is looked for only where the plasmon lies under 5 eV.", "At 633 nm, depending on the polarisation, it reflects 68% along a, 70% along b and 71% along c, a contrast of 3 points.", "The absorption of a small sphere of it in water has no strong, clear peak between 0.5 and 5 eV, but rises to 67 μm² per μm³ by 5 eV. The sphere's plasmon needs ε₁ near −3.5 and a small ε₂.", "From 1.26 eV to 1.89 eV, ε₁ is negative for one polarisation and positive for another, and that is the widest of several such stretches. But to count as hyperbolic it has to be larger in size than ε₂ in both, and no such range is 0.05 eV wide. Within that stretch it comes nearest at 1.35 eV, where ε is 4.0 + 59i along a, −4.4 + 67i along b and 2.9 + 70i along c."]}, "run_times": {"this_property": ["r²SCAN single point with independent-particle optics (12 atoms, 448 k-points, 112-point k-mesh for the optics, 207 bands, k·p interpolation between the k-points): 3.8 min on 4 vCPUs (AMD EPYC)."]}}